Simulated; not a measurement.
{"formula": "Bi2Sn2O7", "space_group": "Cc", "property": "effective masses", "method": {"name": "r²SCAN without spin–orbit coupling or phonons, as the bare bands' conductivity masses, averaged over each edge's carriers at 300 K", "program": "The DFT code and BoltzTraP2 26.3.1"}, "notes": ["A carrier's mass is the harmonic mean over directions.", "The distance to the next band is the least at one k-point, among the states within 0.1 eV of the edge.", "Spin–orbit coupling on its heavy atoms can change the masses markedly.", "Coordinates of k are in the reciprocal axes of the conventional cell.", "The remaining notes are on the crystal's structure and ground state.", "With spin–orbit coupling a gap in r²SCAN is usually too narrow, so it needn't be nearer the real one than the gap without."], "caution": "Some of these results are doubtful; see the notes after them.", "values": {"electron_mass_mₑ": 0.44, "electron_masses_by_direction_mₑ": {"at 10° from the normal to the bc plane": 0.42, "along b": 0.44, "at 10° from c": 0.46}, "electron_density_of_states_mass_mₑ": 0.43, "effective_density_of_conduction_states_at_300_K_per_cm3": 7.1e+18, "conduction_bottom_at": "Γ", "distance_to_the_next_conduction_band_eV": 0.36, "hole_mass_mₑ": 13, "hole_masses_by_direction_mₑ": {"along b": 10, "at 5° from the normal to the ab plane": 11, "at 5° from a": 25}, "hole_density_of_states_mass_mₑ": 13, "effective_density_of_valence_states_at_300_K_per_cm3": 1.2e+21, "valence_top_at": "zone-boundary point k = (0.5, 0.5, 0)", "distance_to_the_next_valence_band_eV": 0.0}, "structure": {"cell": {"a": 13.201, "b": 7.563, "c": 13.179, "beta": 110.02}, "sites": [["Bi", "4a", 0, 0.0159, 0], ["Bi", "4a", 0.0426, 0.4739, 0.5024], ["Bi", "4a", 0.0578, 0.2458, 0.7663], ["Bi", "4a", 0.2814, 0.2075, 0.0367], ["Sn", "4a", 0.0277, 0.2474, 0.2673], ["Sn", "4a", 0.2762, 0.4955, 0.264], ["Sn", "4a", 0.2803, 0.251, 0.5205], ["Sn", "4a", 0.2811, -0.0007, 0.774], ["O", "4a", 0.1068, 0.2453, 0.9463], ["O", "4a", 0.1136, 0.4563, 0.2354], ["O", "4a", 0.1172, 0.2617, 0.432], ["O", "4a", 0.1174, 0.0389, 0.2416], ["O", "4a", 0.234, 0.2527, 0.7969], ["O", "4a", 0.2337, 0.4495, 0.6019], ["O", "4a", 0.2518, 0.045, 0.61], ["O", "4a", 0.3063, 0.2464, 0.223], ["O", "4a", 0.313, 0.0405, 0.4368], ["O", "4a", 0.323, 0.4377, 0.4277], ["O", "4a", 0.4397, 0.4476, 0.8131], ["O", "4a", 0.4408, 0.2738, 0.6073], ["O", "4a", 0.4425, 0.0571, 0.8162], ["O", "4a", 0.4777, 0.2552, 0.0673]], "relaxed_in": "r²SCAN", "starting_structure": "a calculated one from the Open Quantum Materials Database"}, "ground_state": {"method": "r²SCAN", "program": "dft", "energy_above_hull_meV_per_atom": 0, "magnetic_order": "none"}, "notes_on_the_results": {"notes": ["The remaining notes are on the crystal's structure and ground state.", "Learned potentials relaxed some other structures of this formula and put them higher, and DFT didn't calculate them, so one may still be lower.", "The ground state's band edges weren't searched for again with spin–orbit coupling, so its gap with that may be too wide.", "Without spin–orbit coupling, a wide gap in r²SCAN of an oxide of Bi is typically within about 10% of the measured edge of absorption."], "on_the_method": {"known_error": "We have no test on bands as narrow as its holes', whose masses depend strongly on the functional, and whose real carriers often hop as small polarons."}}, "run_times": {"this_property": ["r²SCAN single point with band energies, 6 runs (44 atoms, 18 k-points): from 18 s (bands at 1 k-point) to 3.8 min (bands at 320 k-points) on 16 vCPUs (AMD EPYC), summing to 13 min.", "BoltzTraP2, band interpolation and Boltzmann transport (44 atoms, 7 bands, 374 irreducible k-points): 4 s on 4 vCPUs (Intel Xeon).", "Together these used 3.4 vCPU-hours."]}}